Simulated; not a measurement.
{"formula": "CaVO3", "space_group": "P-1", "property": "lattice thermal conductivity", "of": {"temperature_K": 300}, "method": {"name": "harmonic phonons by finite displacements in r²SCAN+U", "program": "Our DFT code for the forces and phonopy 4.13 for the interpolation, with our own scripts for the force constants and sums", "known_error": "In our tests of r²SCAN, 11 of 136 crystals with a measured structure had an imaginary mode, and in 7 crystals whose lowest mode was at 20i to 73i cm⁻¹, VASP's lay within 9 cm⁻¹ of it."}, "notes": ["Wavevectors q are in the reciprocal axes of the conventional cell.", "The remaining notes are on the crystal's structure and ground state.", "r²SCAN+U can choose the wrong magnetic order, or give one to a crystal that really has none.", "A U can give moments to a compound with one d electron that really has none, as it does the metal SrVO₃, and VO₂, whose ions really pair."], "caution": "Some of these results are doubtful; see the notes after them.", "values": {"conductivity_W_per_m_K": null}, "structure": {"cell": {"a": 5.181, "b": 5.254, "c": 5.745, "alpha": 62.97, "beta": 65.97, "gamma": 61.8}, "sites": [["Ca", "2i", 0.1436, 0.1322, 0.0939], ["V", "2i", 0.3544, 0.3322, 0.4599], ["O", "2i", 0.0826, 0.4678, 0.2763], ["O", "2i", 0.3088, 0.9367, 0.7155], ["O", "2i", 0.4925, 0.6859, 0.274]], "relaxed_in": "r²SCAN+U (U = 1 eV on V)", "starting_structure": "a calculated one from the Alexandria database"}, "ground_state": {"method": "r²SCAN+U", "program": "our DFT code", "energy_above_hull_meV_per_atom": 65, "magnetic_order": "ferromagnetic", "kind_of_order_is_decided_in_this_method": false}, "notes_on_the_results": {"notes": ["No conductivity was calculated, since the Boltzmann equation needs every phonon to be real.", "There are imaginary modes at 1 of the 8 wavevectors that were calculated. The lowest calculated mode is 20i cm⁻¹ at q = (1/2, 1/2, 1/2). It has 46% of its kinetic energy on O and 44% on Ca. O moves furthest. So the crystal would probably distort at 0 K, unless zero-point motion prevents it. Heat can make such a structure stable, which harmonic phonons can't show.", "The remaining notes are on the crystal's structure and ground state.", "The crystal lies 65 meV per atom above another structure of this formula, one from the Materials Project in space group P2_1/c.", "The magnetic order is undecided, since the lowest states are too close to rank with confidence.", "The gap depends on the order: in r²SCAN+U and on the same k-points, another state, with opposed spins and no net moment, has a gap that is 0.12 eV wider."]}, "run_times": {"this_property": ["Our DFT code, r²SCAN+U single point, 145 runs (spin-polarised): from 14 s (10 atoms, 6×6×6 k-mesh) to 76 s (20 atoms, 108 k-points) on 16 vCPUs, summing to 71 min.", "Our DFT code, PBEsol+U single point, 4 runs (10 atoms, spin-polarised): from 8 s to 12 s (both of those: 100 k-points) on 4 vCPUs (AMD EPYC), summing to 36 s.", "Our DFT code, PBEsol+U single point (10 atoms, 7×7×7 k-mesh, spin-polarised): 15 s on 16 vCPUs (AMD EPYC).", "Our DFT code, PBEsol+U search for the lowest filling of the orbitals, 2 runs (10 atoms, 3×3×3 k-mesh, spin-polarised, light settings): 5 to 21 s each on 4 vCPUs (AMD EPYC).", "Our DFT code, PBEsol+U relaxation (10 atoms, 100 k-points, spin-polarised, 9 steps): 15 s on 16 vCPUs (AMD EPYC).", "Our DFT code, PBEsol+U single point with band energies, 3 runs (10 atoms, 7×7×7 k-mesh, spin-polarised): from 15 s (bands at 30 k-points) to 16 s (bands at 45 k-points) on 16 vCPUs (AMD EPYC), summing to 47 s.", "Our DFT code, PBEsol+U DFPT permittivity and Born charges with their ground state (10 atoms, 210 k-points, further k-points of its own for the field's response, spin-polarised): 46 s on 16 vCPUs (AMD EPYC).", "phonopy, phonon spectrum and thermal properties from given force constants (10 atoms): 6 s on 4 vCPUs (AMD EPYC).", "phonopy, phonon density of states from given force constants (10 atoms): 3 s on 4 vCPUs (AMD EPYC).", "Together these used 20 vCPU-hours."]}}